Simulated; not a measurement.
{"material": "amorphous Hf₀.₅Si₀.₅O₁.₂₂N₀.₅₂ on Si", "family": "amorphous insulators on silicon, germanium and other cubic channels", "design": {"channel": "Si", "host": "Si", "guest": "Hf", "share": 0.5, "nitrogen": 0.3}, "what": "one periodic stack of amorphous Hf₀.₅Si₀.₅O₁.₂₂N₀.₅₂ and Si(001), with two interfaces", "formula": "Hf23N28O66Si111", "method": "A stack is periodic, with two abrupt interfaces on Si(001), and has no native oxide, interlayer, hydrogen or fixed charge. The insulator has just enough extra anions to take the electrons of the faces' cut bonds. The insulator was melted and quenched between the faces by the learned potential PET-MAD, with every mass set to 25 u, under restraints that keep the channel whole, its back bonds free of anions, the anions apart and the film unpolarised. Then r²SCAN relaxed it for up to about eight steps at one k-point, with the channel's inner planes held, and lined up the two sides by the potentials at their atoms. The insulator's edges are medians over 6 cells of the glass alone, which PET-MAD quenched and r²SCAN relaxed. They are from PBE0 with 1/ε∞ of exact exchange, in one snapshot of PET-MAD's zero-point and 300 K vibrations. The channel's edges are HSE06's at r²SCAN's lattice, with the valence edge raised as spin–orbit coupling raises r²SCAN's. The code is our DFT code, but for the channel's lattice and spin–orbit shift and the glass's ε∞, which are VASP's.", "check_against_measurements": {"summary": "This method failed its check, against internal photoemission from one group on 12 channels and photoemission from seven groups on silicon. Between channels, a change in the insulator's conduction edge over the channel's valence edge was 0.68 eV off (root mean square), where 0.5 was allowed and predicting no change gives 0.70. A change of insulator was 0.69 eV off for electrons, against 0.64, and 0.87 for holes, against 0.92. Without silica, both were about twice as far off as predicting no change. Against internal photoemission, the conduction edges of insulators other than silica lay 0.5 eV too low on silicon, on average, and 0.5 eV too high on germanium. Barriers for holes were 0.7 eV too high on average, and Al₂O₃'s and HfO₂'s on silicon 0.9 to 2.3 eV too high. Nine of the alloy channels weren't compared, SiGe among them. The channel's gap, which the barrier for electrons subtracts, is unchecked, as are the density, the permittivity and the bonds.", "properties": {}}, "caveats": ["The potential feels no long-range field, and it sets where the ions near the interface end up, and so the interface's dipole. Melting eight pairs again in r²SCAN moved their mean barriers by up to 0.7 eV, and the standard errors leave that out.", "A stack has a gap if r²SCAN gives it over 0.3 eV at its one k-point. The others are averaged in, and the mean is unsound if they are the majority.", "By our own rule, a cell is partly crystallised if its cations' strongest Bragg peak is over half a perfect crystal's. Glassy ones have 0.15 to 0.4 of it, and some lie between.", "The hybrid's gaps of these glasses can miss those of real films by about 2 eV either way. Silica's is 9.9 eV against a measured 8.9 (Afanas'ev and Stesmans, 2000)."], "against_photoemission": "This very pair wasn't compared. In the check's Si₀.₅₇Hf₀.₄₃O₁.₂₆N₀.₄₉ on Si, the insulator's conduction edge over the channel's valence edge is 0.38 eV above one group's measured value, and the barrier for holes is 0.60 eV above one group's measured value. Nitrogen moves the valence edge, and this design may miss by another amount.", "this_stack": {"electron_barrier_ev": 1.038, "hole_barrier_ev": 3.336, "r2scan_gap_at_one_k_point_ev": 1.032}, "mean_of_all_stacks": {"electron_barrier_ev": 1.507, "hole_barrier_ev": 2.865, "percent_with_a_gap": 80.0}, "partly_crystallised": false, "strongest_bragg_peak_of_the_cations": 0.187, "mean_atom_of_the_channel_faces": {"bonds_to_insulator_anions": 2.0, "bonds_to_insulator_cations": 0.062, "bonds_along_the_face": 0.0, "share_with_under_four_bonds": 0.0}, "largest_force_left_ev_angstrom": 0.121, "quench_ps": 13.8, "structure_from_learned_potential": {"lattice_angstrom": [[10.88, 0.0, 0.0], [0.0, 10.88, 0.0], [0.0, 0.0, 31.153]], "sites_fractional": [["Si", 0.0361, 0.0268, 0.4415], ["Si", 0.2333, 0.2519, 0.4509], ["Si", 0.0001, 0.5068, 0.4294], ["Si", 0.2021, 0.7238, 0.4378], ["Si", 0.4855, 0.0059, 0.4363], ["Si", 0.8051, 0.3032, 0.4481], ["Si", 0.5085, 0.5285, 0.4361], ["Si", 0.7257, 0.7124, 0.4374], ["Si", 0.1295, 0.3711, 0.395], ["Si", 0.373, 0.1464, 0.3965], ["Si", 0.1213, 0.8807, 0.3929], ["Si", 0.3671, 0.6348, 0.3937], ["Si", 0.6357, 0.3817, 0.3994], ["Si", 0.8841, 0.1398, 0.4012], ["Si", 0.6203, 0.8718, 0.3975], ["Si", 0.8668, 0.6245, 0.387], ["Si", 0.0032, 0.2488, 0.3506], ["Si", 0.2543, 0.0066, 0.3512], ["Si", 0.9983, 0.7548, 0.3484], ["Si", 0.2517, 0.4993, 0.3505], ["Si", 0.5068, 0.2583, 0.3522], ["Si", 0.7527, 0.0038, 0.355], ["Si", 0.4993, 0.753, 0.3499], ["Si", 0.7464, 0.4944, 0.3475], ["Si", 0.125, 0.125, 0.3056], ["Si", 0.375, 0.375, 0.3056], ["Si", 0.125, 0.625, 0.3056], ["Si", 0.375, 0.875, 0.3056], ["Si", 0.625, 0.125, 0.3056], ["Si", 0.875, 0.375, 0.3056], ["Si", 0.625, 0.625, 0.3056], ["Si", 0.875, 0.875, 0.3056], ["Si", 0.0, 0.0, 0.2619], ["Si", 0.25, 0.25, 0.2619], ["Si", 0.0, 0.5, 0.2619], ["Si", 0.25, 0.75, 0.2619], ["Si", 0.5, 0.0, 0.2619], ["Si", 0.75, 0.25, 0.2619], ["Si", 0.5, 0.5, 0.2619], ["Si", 0.75, 0.75, 0.2619], ["Si", 0.125, 0.375, 0.2183], ["Si", 0.375, 0.125, 0.2183], ["Si", 0.125, 0.875, 0.2183], ["Si", 0.375, 0.625, 0.2183], ["Si", 0.625, 0.375, 0.2183], ["Si", 0.875, 0.125, 0.2183], ["Si", 0.625, 0.875, 0.2183], ["Si", 0.875, 0.625, 0.2183], ["Si", 0.0, 0.25, 0.1746], ["Si", 0.25, 0.0, 0.1746], ["Si", 0.0, 0.75, 0.1746], ["Si", 0.25, 0.5, 0.1746], ["Si", 0.5, 0.25, 0.1746], ["Si", 0.75, 0.0, 0.1746], ["Si", 0.5, 0.75, 0.1746], ["Si", 0.75, 0.5, 0.1746], ["Si", 0.125, 0.125, 0.131], ["Si", 0.375, 0.375, 0.131], ["Si", 0.125, 0.625, 0.131], ["Si", 0.375, 0.875, 0.131], ["Si", 0.625, 0.125, 0.131], ["Si", 0.875, 0.375, 0.131], ["Si", 0.625, 0.625, 0.131], ["Si", 0.875, 0.875, 0.131], ["Si", 0.0071, 0.9964, 0.0872], ["Si", 0.2517, 0.2433, 0.0895], ["Si", 0.9962, 0.5067, 0.0884], ["Si", 0.2512, 0.7435, 0.0834], ["Si", 0.5031, 0.9984, 0.0902], ["Si", 0.7488, 0.2496, 0.0863], ["Si", 0.5046, 0.4968, 0.0855], ["Si", 0.7433, 0.7528, 0.0874], ["Si", 0.1269, 0.3754, 0.0511], ["Si", 0.3732, 0.1099, 0.0477], ["Si", 0.1168, 0.866, 0.0392], ["Si", 0.3854, 0.6163, 0.0388], ["Si", 0.6189, 0.3649, 0.0391], ["Si", 0.8896, 0.1316, 0.0464], ["Si", 0.6224, 0.8834, 0.0437], ["Si", 0.8638, 0.6262, 0.0444], ["Si", 0.9966, 0.2787, 0.0031], ["Si", 0.273, 0.9679, 0.001], ["Si", 0.9526, 0.7714, 0.9973], ["Si", 0.2663, 0.4581, 0.0042], ["Si", 0.462, 0.2515, 0.0007], ["Si", 0.7713, 0.0013, 0.006], ["Si", 0.4889, 0.7742, 0.9973], ["Si", 0.771, 0.4741, 0.0005], ["Si", 0.6376, 0.1473, 0.5026], ["N", 0.2197, 0.7744, 0.4916], ["O", 0.746, 0.5262, 0.9518], ["O", 0.1312, 0.0872, 0.7101], ["O", 0.7076, 0.5144, 0.7386], ["O", 0.7187, 0.0992, 0.9702], ["O", 0.1707, 0.9978, 0.8296], ["O", 0.2442, 0.0638, 0.9625], ["Hf", 0.7735, 0.1185, 0.7637], ["N", 0.3875, 0.4996, 0.6426], ["Si", 0.2246, 0.1414, 0.8412], ["O", 0.9405, 0.4317, 0.6661], ["N", 0.0922, 0.8425, 0.6777], ["Si", 0.217, 0.5386, 0.9173], ["O", 0.7083, 0.5944, 0.5408], ["Si", 0.9922, 0.2396, 0.9089], ["O", 0.6877, 0.3566, 0.5764], ["N", 0.7491, 0.765, 0.6881], ["N", 0.4421, 0.4393, 0.5541], ["N", 0.2097, 0.2481, 0.8007], ["O", 0.1748, 0.5124, 0.966], ["O", 0.2725, 0.6506, 0.756], ["Si", 0.2581, 0.9026, 0.596], ["Si", 0.1572, 0.7304, 0.6509], ["O", 0.242, 0.406, 0.8923], ["Hf", 0.8295, 0.6491, 0.7305], ["O", 0.4115, 0.4507, 0.4662], ["O", 0.6431, 0.8288, 0.5154], ["O", 0.3209, 0.6442, 0.9208], ["N", 0.2592, 0.56, 0.5311], ["Hf", 0.7777, 0.2914, 0.8603], ["O", 0.4949, 0.7042, 0.5529], ["Hf", 0.8678, 0.5653, 0.5118], ["N", 0.357, 0.8472, 0.9777], ["O", 0.5358, 0.252, 0.5149], ["O", 0.8813, 0.1449, 0.8957], ["O", 0.1298, 0.9519, 0.5698], ["O", 0.639, 0.0607, 0.5447], ["O", 0.1281, 0.524, 0.8062], ["O", 0.9983, 0.9827, 0.7794], ["Hf", 0.2343, 0.2176, 0.732], ["O", 0.8873, 0.1893, 0.7222], ["N", 0.0207, 0.5904, 0.7342], ["O", 0.1867, 0.8472, 0.9135], ["O", 0.8678, 0.6531, 0.6193], ["O", 0.7964, 0.7334, 0.7825], ["O", 0.2773, 0.2263, 0.5912], ["O", 0.8782, 0.6685, 0.8678], ["N", 0.0512, 0.1945, 0.5536], ["N", 0.1252, 0.5798, 0.6526], ["Si", 0.342, 0.44, 0.5119], ["Hf", 0.5642, 0.907, 0.5659], ["O", 0.6491, 0.2189, 0.8966], ["N", 0.3724, 0.9635, 0.5667], ["O", 0.0378, 0.9577, 0.4874], ["Hf", 0.0385, 0.7659, 0.8939], ["O", 0.6553, 0.0561, 0.7156], ["O", 0.3331, 0.1493, 0.8761], ["Hf", 0.9647, 0.0628, 0.8393], ["O", 0.4493, 0.902, 0.7018], ["Si", 0.0592, 0.4941, 0.6923], ["Si", 0.1302, 0.6345, 0.7714], ["Si", 0.4206, 0.6762, 0.7635], ["N", 0.5996, 0.6324, 0.4642], ["O", 0.6945, 0.4341, 0.8371], ["Si", 0.5613, 0.8409, 0.9072], ["Si", 0.6102, 0.6836, 0.5173], ["Hf", 0.2675, 0.3641, 0.6425], ["O", 0.8795, 0.0533, 0.5695], ["O", 0.4871, 0.648, 0.7182], ["O", 0.7789, 0.9963, 0.8146], ["O", 0.3804, 0.9687, 0.4715], ["Hf", 0.5308, 0.5044, 0.6823], ["Hf", 0.7884, 0.8166, 0.8367], ["Si", 0.1427, 0.6429, 0.5099], ["Si", 0.7376, 0.6965, 0.6376], ["N", 0.2583, 0.7537, 0.6103], ["O", 0.4935, 0.1698, 0.9566], ["Hf", 0.9592, 0.2379, 0.6696], ["N", 0.8979, 0.4282, 0.4636], ["O", 0.5991, 0.0802, 0.4592], ["Si", 0.1197, 0.9918, 0.6687], ["Hf", 0.5241, 0.21, 0.7177], ["N", 0.5275, 0.2391, 0.6057], ["Hf", 0.4015, 0.11, 0.6196], ["N", 0.0669, 0.2456, 0.9554], ["O", 0.5527, 0.0047, 0.6293], ["O", 0.6488, 0.5766, 0.6426], ["N", 0.94, 0.3781, 0.8862], ["N", 0.0205, 0.636, 0.5434], ["O", 0.9078, 0.4189, 0.5615], ["Hf", 0.1211, 0.381, 0.842], ["Si", 0.6663, 0.2858, 0.6246], ["O", 0.2554, 0.9896, 0.6411], ["Si", 0.128, 0.9134, 0.7859], ["O", 0.1004, 0.5858, 0.8889], ["O", 0.9358, 0.9016, 0.8688], ["O", 0.6443, 0.2449, 0.7728], ["O", 0.4407, 0.8221, 0.7783], ["Hf", 0.8918, 0.5513, 0.9154], ["N", 0.1428, 0.3554, 0.698], ["N", 0.0322, 0.0852, 0.6368], ["N", 0.3624, 0.2168, 0.6795], ["O", 0.6292, 0.3247, 0.6744], ["O", 0.8611, 0.891, 0.9879], ["N", 0.9702, 0.7009, 0.949], ["Si", 0.0221, 0.0619, 0.5821], ["Hf", 0.9979, 0.5377, 0.5985], ["Si", 0.6172, 0.1181, 0.9324], ["O", 0.4193, 0.8428, 0.8922], ["O", 0.8882, 0.3808, 0.9901], ["O", 0.6565, 0.8084, 0.6149], ["O", 0.5696, 0.7603, 0.952], ["N", 0.2464, 0.3109, 0.5058], ["N", 0.7722, 0.226, 0.4957], ["Hf", 0.371, 0.5999, 0.5828], ["O", 0.4106, 0.0857, 0.7546], ["Hf", 0.2559, 0.2175, 0.932], ["O", 0.1004, 0.7677, 0.798], ["Si", 0.1758, 0.283, 0.5556], ["O", 0.8757, 0.2124, 0.8124], ["Hf", 0.617, 0.904, 0.6775], ["Si", 0.39, 0.9355, 0.7478], ["Si", 0.5412, 0.326, 0.56], ["O", 0.6014, 0.9823, 0.9132], ["O", 0.4764, 0.3807, 0.738], ["O", 0.8307, 0.7125, 0.4751], ["Si", 0.3194, 0.7959, 0.9264], ["Hf", 0.2234, 0.9533, 0.5038], ["O", 0.1567, 0.12, 0.4581], ["N", 0.1006, 0.1887, 0.8728], ["O", 0.484, 0.5849, 0.7984], ["O", 0.6447, 0.7816, 0.8706], ["Hf", 0.8592, 0.2369, 0.5541], ["O", 0.808, 0.2331, 0.6278], ["O", 0.1473, 0.4005, 0.5901], ["N", 0.3418, 0.3364, 0.98], ["N", 0.1009, 0.6054, 0.4569], ["Hf", 0.6, 0.4499, 0.7833], ["O", 0.2416, 0.9206, 0.7534]]}, "structure_after_r2scan": {"lattice_angstrom": [[10.88, 0.0, 0.0], [0.0, 10.88, 0.0], [0.0, 0.0, 31.153]], "sites_fractional": [["Si", 0.0334, 0.0262, 0.4394], ["Si", 0.2309, 0.2496, 0.4471], ["Si", 0.9966, 0.5078, 0.4265], ["Si", 0.2008, 0.7239, 0.4352], ["Si", 0.4834, 0.0063, 0.4337], ["Si", 0.8012, 0.3052, 0.4455], ["Si", 0.5052, 0.5293, 0.4332], ["Si", 0.7233, 0.7148, 0.4348], ["Si", 0.1272, 0.3716, 0.3936], ["Si", 0.3723, 0.147, 0.3948], ["Si", 0.1188, 0.8813, 0.3913], ["Si", 0.3646, 0.6359, 0.392], ["Si", 0.6334, 0.3825, 0.3986], ["Si", 0.8817, 0.1415, 0.4002], ["Si", 0.6189, 0.8733, 0.3962], ["Si", 0.8642, 0.627, 0.3853], ["Si", 0.0027, 0.2481, 0.3495], ["Si", 0.2538, 0.0064, 0.3503], ["Si", 0.9976, 0.7542, 0.3473], ["Si", 0.2507, 0.4988, 0.3494], ["Si", 0.5068, 0.2585, 0.3511], ["Si", 0.7521, 0.0042, 0.354], ["Si", 0.4994, 0.7526, 0.349], ["Si", 0.7456, 0.4941, 0.3468], ["Si", 0.125, 0.125, 0.3056], ["Si", 0.375, 0.375, 0.3056], ["Si", 0.125, 0.625, 0.3056], ["Si", 0.375, 0.875, 0.3056], ["Si", 0.625, 0.125, 0.3056], ["Si", 0.875, 0.375, 0.3056], ["Si", 0.625, 0.625, 0.3056], ["Si", 0.875, 0.875, 0.3056], ["Si", 0.0, 0.0, 0.2619], ["Si", 0.25, 0.25, 0.2619], ["Si", 0.0, 0.5, 0.2619], ["Si", 0.25, 0.75, 0.2619], ["Si", 0.5, 0.0, 0.2619], ["Si", 0.75, 0.25, 0.2619], ["Si", 0.5, 0.5, 0.2619], ["Si", 0.75, 0.75, 0.2619], ["Si", 0.125, 0.375, 0.2183], ["Si", 0.375, 0.125, 0.2183], ["Si", 0.125, 0.875, 0.2183], ["Si", 0.375, 0.625, 0.2183], ["Si", 0.625, 0.375, 0.2183], ["Si", 0.875, 0.125, 0.2183], ["Si", 0.625, 0.875, 0.2183], ["Si", 0.875, 0.625, 0.2183], ["Si", 0.0, 0.25, 0.1746], ["Si", 0.25, 0.0, 0.1746], ["Si", 0.0, 0.75, 0.1746], ["Si", 0.25, 0.5, 0.1746], ["Si", 0.5, 0.25, 0.1746], ["Si", 0.75, 0.0, 0.1746], ["Si", 0.5, 0.75, 0.1746], ["Si", 0.75, 0.5, 0.1746], ["Si", 0.125, 0.125, 0.131], ["Si", 0.375, 0.375, 0.131], ["Si", 0.125, 0.625, 0.131], ["Si", 0.375, 0.875, 0.131], ["Si", 0.625, 0.125, 0.131], ["Si", 0.875, 0.375, 0.131], ["Si", 0.625, 0.625, 0.131], ["Si", 0.875, 0.875, 0.131], ["Si", 0.0069, 0.9973, 0.0866], ["Si", 0.2515, 0.2426, 0.0889], ["Si", 0.9976, 0.5046, 0.0882], ["Si", 0.2524, 0.7433, 0.0828], ["Si", 0.5032, 0.9983, 0.0896], ["Si", 0.75, 0.2483, 0.086], ["Si", 0.5047, 0.4962, 0.085], ["Si", 0.7439, 0.7517, 0.0873], ["Si", 0.127, 0.3743, 0.0492], ["Si", 0.3723, 0.1083, 0.0466], ["Si", 0.1173, 0.8662, 0.0385], ["Si", 0.3861, 0.6145, 0.0369], ["Si", 0.6187, 0.3617, 0.0384], ["Si", 0.8893, 0.132, 0.0446], ["Si", 0.6228, 0.8823, 0.043], ["Si", 0.8642, 0.6237, 0.0443], ["Si", 0.9961, 0.2798, 0.0006], ["Si", 0.2725, 0.9673, 0.9993], ["Si", 0.9532, 0.7689, 0.9976], ["Si", 0.2677, 0.4554, 0.002], ["Si", 0.4619, 0.2475, 0.9994], ["Si", 0.7732, 0.9969, 0.0049], ["Si", 0.4897, 0.7742, 0.9957], ["Si", 0.7696, 0.4731, 0.0002], ["Si", 0.6352, 0.1476, 0.4996], ["N", 0.2176, 0.7738, 0.489], ["O", 0.7411, 0.5261, 0.9511], ["O", 0.1195, 0.0875, 0.7053], ["O", 0.6932, 0.5083, 0.7351], ["O", 0.7222, 0.0912, 0.9676], ["O", 0.1689, 0.9958, 0.8249], ["O", 0.2448, 0.0595, 0.9591], ["Hf", 0.7665, 0.1096, 0.7623], ["N", 0.3829, 0.493, 0.6388], ["Si", 0.222, 0.1395, 0.8379], ["O", 0.9338, 0.4231, 0.6627], ["N", 0.0829, 0.8368, 0.6729], ["Si", 0.2211, 0.5363, 0.9147], ["O", 0.703, 0.5925, 0.5376], ["Si", 0.992, 0.2341, 0.9064], ["O", 0.6833, 0.3531, 0.574], ["N", 0.7418, 0.7581, 0.6857], ["N", 0.4386, 0.4369, 0.551], ["N", 0.2071, 0.2463, 0.7973], ["O", 0.1771, 0.5076, 0.9629], ["O", 0.261, 0.6391, 0.7523], ["Si", 0.2527, 0.8977, 0.5937], ["Si", 0.1522, 0.7232, 0.6485], ["O", 0.2463, 0.4051, 0.8889], ["Hf", 0.8187, 0.6414, 0.7286], ["O", 0.4093, 0.4502, 0.4634], ["O", 0.6416, 0.8283, 0.513], ["O", 0.3234, 0.6431, 0.9181], ["N", 0.2578, 0.5595, 0.528], ["Hf", 0.777, 0.2901, 0.859], ["O", 0.4909, 0.7042, 0.5497], ["Hf", 0.8627, 0.5654, 0.509], ["N", 0.3568, 0.846, 0.9759], ["O", 0.5318, 0.2509, 0.5117], ["O", 0.8814, 0.139, 0.893], ["O", 0.1253, 0.9464, 0.5668], ["O", 0.6351, 0.0595, 0.5414], ["O", 0.113, 0.5192, 0.8032], ["O", 0.9933, 0.9819, 0.776], ["Hf", 0.2277, 0.2136, 0.7293], ["O", 0.8762, 0.1798, 0.7191], ["N", 0.0101, 0.5846, 0.7304], ["O", 0.1856, 0.8435, 0.9109], ["O", 0.8617, 0.646, 0.6165], ["O", 0.793, 0.7235, 0.7811], ["O", 0.2742, 0.2234, 0.5875], ["O", 0.8752, 0.6602, 0.8699], ["N", 0.0478, 0.1902, 0.5501], ["N", 0.1216, 0.5716, 0.65], ["Si", 0.3387, 0.4384, 0.5088], ["Hf", 0.5616, 0.9055, 0.5633], ["O", 0.6515, 0.2201, 0.8965], ["N", 0.367, 0.9587, 0.5643], ["O", 0.0365, 0.9579, 0.4855], ["Hf", 0.037, 0.7591, 0.894], ["O", 0.6505, 0.0484, 0.7128], ["O", 0.3301, 0.1476, 0.8729], ["Hf", 0.9604, 0.057, 0.8371], ["O", 0.4429, 0.8953, 0.6977], ["Si", 0.0504, 0.487, 0.6893], ["Si", 0.1186, 0.6288, 0.7681], ["Si", 0.4086, 0.6671, 0.7598], ["N", 0.5966, 0.6344, 0.4609], ["O", 0.6922, 0.4263, 0.8324], ["Si", 0.5596, 0.842, 0.905], ["Si", 0.6062, 0.6835, 0.5143], ["Hf", 0.2587, 0.3629, 0.6395], ["O", 0.8756, 0.0485, 0.5645], ["O", 0.4734, 0.6413, 0.7141], ["O", 0.7773, 0.9841, 0.812], ["O", 0.3801, 0.966, 0.4692], ["Hf", 0.5247, 0.4978, 0.6796], ["Hf", 0.7888, 0.8061, 0.8361], ["Si", 0.1401, 0.6423, 0.507], ["Si", 0.7322, 0.6914, 0.6351], ["N", 0.252, 0.7475, 0.6074], ["O", 0.4952, 0.1645, 0.9556], ["Hf", 0.9565, 0.2287, 0.6681], ["N", 0.8926, 0.4311, 0.4605], ["O", 0.598, 0.0809, 0.4561], ["Si", 0.1107, 0.9868, 0.665], ["Hf", 0.5196, 0.203, 0.7149], ["N", 0.5238, 0.233, 0.6021], ["Hf", 0.3947, 0.1077, 0.6173], ["N", 0.0669, 0.242, 0.9529], ["O", 0.5467, 0.0013, 0.6266], ["O", 0.6391, 0.5741, 0.6391], ["N", 0.941, 0.3741, 0.8837], ["N", 0.0179, 0.6328, 0.5407], ["O", 0.9044, 0.4155, 0.5577], ["Hf", 0.1186, 0.3801, 0.8411], ["Si", 0.6624, 0.2794, 0.6217], ["O", 0.2483, 0.985, 0.6386], ["Si", 0.1221, 0.9107, 0.7819], ["O", 0.103, 0.5828, 0.8866], ["O", 0.9385, 0.8932, 0.8653], ["O", 0.6354, 0.2371, 0.7691], ["O", 0.4269, 0.8134, 0.7741], ["Hf", 0.8932, 0.5437, 0.9184], ["N", 0.1347, 0.3488, 0.695], ["N", 0.0241, 0.079, 0.6325], ["N", 0.3556, 0.2126, 0.676], ["O", 0.6233, 0.3176, 0.6712], ["O", 0.8618, 0.887, 0.9853], ["N", 0.9742, 0.6951, 0.9496], ["Si", 0.0173, 0.0568, 0.5778], ["Hf", 0.994, 0.5329, 0.5948], ["Si", 0.6187, 0.1153, 0.9311], ["O", 0.4176, 0.8429, 0.8901], ["O", 0.8919, 0.3866, 0.9847], ["O", 0.6549, 0.8057, 0.6121], ["O", 0.5706, 0.7639, 0.9501], ["N", 0.2429, 0.3095, 0.502], ["N", 0.7694, 0.227, 0.4932], ["Hf", 0.3692, 0.597, 0.5798], ["O", 0.404, 0.0774, 0.7506], ["Hf", 0.2564, 0.2145, 0.9302], ["O", 0.0927, 0.7645, 0.7926], ["Si", 0.172, 0.2793, 0.5518], ["O", 0.8653, 0.2052, 0.8099], ["Hf", 0.6115, 0.8999, 0.6746], ["Si", 0.3808, 0.928, 0.7435], ["Si", 0.5367, 0.3228, 0.5572], ["O", 0.6002, 0.9842, 0.9084], ["O", 0.468, 0.3728, 0.7343], ["O", 0.8285, 0.7115, 0.4724], ["Si", 0.3187, 0.795, 0.9248], ["Hf", 0.2224, 0.9513, 0.5015], ["O", 0.1565, 0.1169, 0.4545], ["N", 0.0972, 0.1864, 0.8687], ["O", 0.4727, 0.5747, 0.7941], ["O", 0.6409, 0.7803, 0.868], ["Hf", 0.8539, 0.2334, 0.5519], ["O", 0.8037, 0.2261, 0.6249], ["O", 0.1429, 0.3973, 0.5861], ["N", 0.3429, 0.3327, 0.9775], ["N", 0.0989, 0.6057, 0.4539], ["Hf", 0.5903, 0.4394, 0.7806], ["O", 0.2312, 0.9167, 0.7473]]}, "definitions": "The barrier for holes is the channel's valence edge less the insulator's, and that for electrons is the insulator's conduction edge less the channel's. By our own rule, the glass's valence edge passes over one filled level for every 20 anions, which in oxides usually puts it 0.2 to 0.7 eV under the highest, and with nitrogen can put it further. Its conduction edge passes over up to as many empty levels that are spread over fewer than ten atoms.", "run_times": ["r²SCAN and HSE06 on the channel's crystal in our DFT code (8 atoms): 26 s on 16 vCPUs (Intel Xeon).", "melt, quench and vibrations of the glass with PET-MAD, 6 runs (115 atoms): 854 to 1,051 s each on 4 vCPUs (Intel Xeon).", "r²SCAN relaxation of the glass in our DFT code, 6 runs (115 atoms): 236 to 653 s each on 16 vCPUs (AMD EPYC, Intel Xeon).", "levels of the glass in our DFT code, once with HSE06 and twice with dielectric-dependent PBE0, 6 runs (115 atoms): 371 to 862 s each on 16 vCPUs (AMD EPYC, Intel Xeon).", "melt and quench of the insulator on the channel with PET-MAD, 10 runs (228 atoms): 1,115 to 1,429 s each on 16 vCPUs (AMD EPYC).", "r²SCAN relaxation of the stack in our DFT code, 10 runs (228 atoms): 126 to 546 s each on 16 vCPUs (AMD EPYC, Intel Xeon)."]}